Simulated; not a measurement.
{"formula": "Pd7Pt2", "space_group": "P-31m", "property": "plasma frequency and Fermi velocity", "method": {"name": "r²SCAN", "program": "The DFT code and BoltzTraP2 26.3.1", "known_error": "In our tests on 28 metals, its plasma frequencies missed the measured ones by 13% in the median and were mostly too high, most of all in the magnets Fe and FeSn, at 1.7 and 2.6 times the measured."}, "notes": ["BoltzTraP2 interpolated the bands from 9826 irreducible k-points. The sums over the Fermi surface are at 300 K, without spin–orbit coupling. The plasma frequency is Drude's, unscreened. All electrons are taken to have one mean free path λ, which isn't calculated. Correlations that make electrons heavier are left out.", "These are the figures of the magnetic order that is given, and can change much with that order.", "The remaining notes are on the crystal's structure and ground state.", "The magnetic orders were compared without spin–orbit coupling, which is strong on Pt, and can change which is lowest."], "caution": "The crystal's structure or ground state is in some doubt; see the notes after the results.", "structure": {"cell": {"a": 4.792, "c": 6.803}, "sites": [["Pd", "1a", 0, 0, 0], ["Pd", "6k", 0.3338, 0, 0.3342], ["Pt", "2c", "1/3", "2/3", 0]], "relaxed_in": "r²SCAN", "starting_structure": "a calculated one from the Alexandria database"}, "values": {"plasma_frequency_eV": 6.26, "rms_fermi_velocity_1e5_m_per_s": 3.81, "resistivity_times_mean_free_path_1e-16_ohm_m2": 6.16, "lowest_plasma_frequency_eV": 6.21, "highest_plasma_frequency_eV": 6.28, "resistivity_times_mean_free_path_along_best_axis_1e-16_ohm_m2": 6.16, "resistivity_times_mean_free_path_along_worst_axis_1e-16_ohm_m2": 6.17, "spin_polarisation_of_current_percent": -1}, "ground_state": {"method": "r²SCAN", "program": "dft", "energy_above_hull_meV_per_atom": 7, "magnetic_order": "ferromagnetic"}, "notes_on_the_results": {"notes": ["The plasma frequency is 6.28 eV in the ab plane and 6.21 along c, with a root mean square of 6.26.", "The resistivity times λ is 6.16 × 10⁻¹⁶ Ω m² in the ab plane and 6.17 along c, with a harmonic mean of 6.16.", "The mean plasma frequency is 4.40 eV for the majority spin and 4.45 eV for the minority spin, which add in squares. In these sums the two spins have 0.40 and 1.16 states per eV and atom, with root-mean-square velocities of 5.30 and 3.14 × 10⁵ m/s. With one relaxation time, the current's spin polarisation is 1%, in favour of the minority spin.", "The remaining notes are on the crystal's structure and ground state.", "DFT often gives a metal weak moments that the real one lacks, so this one's may not be real.", "Spin–orbit coupling takes the ground state's largest spin moment from 0.42 to 0.24 μB."]}, "run_times": {"this_property": ["r²SCAN single point with band energies, 45 runs (9 atoms, 648 k-points, spin-polarised): from 16 s (bands at 410 k-points) to 43 s (bands at 320 k-points) on 16 vCPUs (AMD EPYC), summing to 20 min.", "BoltzTraP2, band interpolation and Boltzmann transport, 4 runs (9 atoms): from 40 s (26 bands, 432 irreducible k-points) to 59 s (26 bands, 1,233 irreducible k-points) on 4 vCPUs (AMD EPYC), summing to 3.0 min.", "BoltzTraP2, band interpolation and Boltzmann transport, 2 runs (9 atoms, 26 bands): 1.8 min (3,456 irreducible k-points) and 6.7 min (9,826 irreducible k-points) on 32 vCPUs (AMD EPYC).", "Together these used 10 vCPU-hours."]}}